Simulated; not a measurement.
{"formula": "Ag2Au3Ge", "space_group": "Cmmm", "property": "Mössbauer parameters", "of": {"nucleus": "197Au"}, "method": {"name": "r²SCAN", "program": "dft", "known_error": "Those of linear gold(I) were 11 to 38% too small, and those of square-planar gold(III) up to 1.9 mm/s off, most of all where the measured one is near zero."}, "notes": ["Spin–orbit coupling is left out, which can move the gradients at and beside Au. In our tests it moved some heavy elements' by next to nothing, and Bi's in Bi₂Se₃ by over half.", "Where the asymmetry is near 1, the signs and Vzz's axis say little."], "caution": "Some of these results are doubtful; see the notes after them.", "values": {"sites": {"Au1": {"isomer_shift_mm_per_s": null, "quadrupole_splitting_mm_per_s": 0.53, "Vzz_1e21_V_per_m2": 4.36, "asymmetry": 0.99}, "Au2": {"isomer_shift_mm_per_s": null, "quadrupole_splitting_mm_per_s": -0.55, "Vzz_1e21_V_per_m2": -5.2, "asymmetry": 0.05, "Vzz_axis": "along c"}}}, "structure": {"cell": {"a": 4.798, "b": 14.481, "c": 3.052}, "sites": [["Ag", "4i", 0, 0.3216, 0], ["Au", "2c", 0.5, 0, 0.5], ["Au", "4j", 0, 0.1552, 0.5], ["Ge", "2a", 0, 0, 0]], "relaxed_in": "r²SCAN", "starting_structure": "a calculated one from the Alexandria database"}, "ground_state": {"method": "r²SCAN", "program": "dft", "energy_above_hull_meV_per_atom": 107, "magnetic_order": "none"}, "notes_on_the_results": {"notes": ["The parameters are for atoms at rest. Velocities are for the γ ray of 77.3 keV. The splitting has the sign of eQVzz, for the ground level's tabulated quadrupole moment Q of +547 mb (Stone, IAEA, INDC(NDS)-0833, 2021). A site's number counts its element's sites in the structure's order.", "At Au1 the isomer shift comes out as +1.33 mm/s.", "At Au1, a coarser mesh of k-points changes the quadrupole splitting by 0.05 mm/s.", "At Au1 the asymmetry is so near 1 that the quadrupole splitting and Vzz have no sign.", "At Au2 the isomer shift comes out as +1.36 mm/s.", "By Löwdin's projections in the DFT code, Au1's d orbitals hold 9.71 electrons, and dxy + dx²−y² − (dxz + dyz)/2 − dz² is 0.00, with z along the axis of Vzz; Au2's d orbitals hold 9.74 electrons, and dxy + dx²−y² − (dxz + dyz)/2 − dz² is +0.01, with z along the axis of Vzz. These counts move charge from anions to cations, so they compare only between sites with like neighbours, and to about 0.03 electron. A positive imbalance makes Vzz more positive, but uneven p orbitals, which aren't counted, often outweigh it.", "The isomer shift is against a source in Pt, from the density at the nucleus by a straight line that is fitted to the measured shifts of 12 sites. It misses those by nearly a fifth of their range, so the shift isn't given as a value."]}, "run_times": {"this_property": ["r²SCAN single point with electric field gradients (6 atoms, 3,648 k-points): 55 s on 4 vCPUs (Intel Xeon).", "r²SCAN single point with electric field gradients on a coarser k-mesh as a check (6 atoms, 1,800 k-points): 40 s on 4 vCPUs (Intel Xeon).", "r²SCAN single point (6 atoms, 840 k-points): 29 s on 4 vCPUs (AMD EPYC).", "Together these used 8.3 vCPU-minutes."]}}